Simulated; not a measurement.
{"formula": "CaPt2", "space_group": "Fd-3m", "property": "phonon-limited electrical resistivity", "method": {"name": "Harmonic phonons and their coupling to the electrons by linear response in PBEsol, with spin–orbit coupling, and then the Boltzmann equation, whose result our own script scales to the converged plasma energy", "program": "dft", "known_error": "In our tests on 16 heavy metals it gave 0.6 to 1.3 times the measured resistivities, and typically 0.85 times."}, "notes": ["The mesh of phonons stands for a supercell 13 Å wide. The electrons' smearing of 0.4 eV, with which the phonons were calculated, can hide a weak charge-density wave. For the sums over the Fermi surface, the phonons and their coupling were interpolated onto a much denser mesh.", "The wire is a square one along an edge of the cubic cell, whose walls scatter every electron diffusely. Wires in other directions may differ: in our two tests on cubic metals, they gave up to 7% more in NiAl, and about twice as much in ReO₃.", "In our tests on 19 superconductors, which were without spin–orbit coupling, λ in PBEsol missed the value inferred from experiment by a factor of 1.4 on average.", "It's in PBEsol since we don't run r²SCAN's linear response with spin–orbit coupling."], "caution": "Some of these results are doubtful; see the notes after them.", "structure": {"origin_choice": 2, "cell": {"a": 7.652}, "sites": [["Ca", "8a", 0.125, 0.125, 0.125], ["Pt", "16d", 0.5, 0.5, 0.5]], "relaxed_in": "r²SCAN", "starting_structure": "a calculated one from the Materials Project"}, "values": {"resistivity_300K_microohm_cm": 32, "resistivity_rise_300K_percent_per_K": 0.35, "resistivity_77K_microohm_cm": 6.2, "resistivity_of_8nm_wire_along_best_of_three_axes_300K_microohm_cm": 50, "current_weighted_mean_free_path_300K_nm": 4.8, "drude_lifetime_300K_fs": 8.8, "electronic_thermal_conductivity_by_wiedemann_franz_300K_W_per_m_K": 23, "plasma_energy_eV": 4.2, "root_mean_square_fermi_speed_1e6_m_per_s": 0.39, "states_of_both_spins_at_fermi_level_per_eV_per_atom": 0.8, "electron_phonon_coupling_lambda": 0.47, "transport_electron_phonon_coupling": 0.49, "phonon_energy_below_which_half_of_the_transport_coupling_lies_meV": 10, "phonon_energy_below_which_half_of_the_resistivity_at_77K_lies_meV": 10}, "ground_state": {"method": "r²SCAN", "program": "dft", "energy_above_hull_meV_per_atom": 0, "magnetic_order": "none"}, "notes_on_the_results": {"notes": ["The values aren't for the structure given, but for the one to which it relaxes again in PBEsol without spin–orbit coupling, where its volume is 1.9% smaller.", "The density of states is averaged over much less than 0.1 eV, and a mean over that range differs from it.", "In μΩ cm, the resistivity is 1207 times the transport coupling, λ_tr, over the square of the plasma energy in eV, times 0.98 for how fully 300 K excites the phonons, and times 0.96 for the rest: the current favours the states that scatter least, and the bands change within kT of the Fermi level. The rise with temperature and the value at 77 K are by Ziman's formula, which at 77 K lay 10 to 80% above the full Boltzmann equation in our tests.", "The mean free path isn't scaled to the converged plasma energy, and its convergence with the mesh for the Fermi surface wasn't checked. With an eighth of the points on the mesh for the Fermi surface, the resistivity comes out within 1%, and the wire's differs by under 1%. The full mesh's density of states is within 3% of the converged one. The phonons' own mesh wasn't refined. At q = (0.5, 0.5, 0.5) in the reciprocal axes of the cell that is given, where a distortion would double the primitive cell, the phonons are merely interpolated, so an instability there could be missed.", "The Fermi level lies on a narrow peak, where the density of states is 27% above its mean over about 0.2 eV either way. The smeared phonons don't feel that peak, and scattering would wash it out, so λ may be too high."]}, "run_times": {"this_property": ["PBEsol single point, 2 runs (6 atoms): 5 s (5×5×5 k-mesh) and 9 s (9×9×9 k-mesh) on 4 vCPUs (Intel Xeon).", "PBEsol relaxation (6 atoms, 7×7×7 k-mesh, 5 steps): 8 s on 4 vCPUs (Intel Xeon).", "PBEsol+SOC DFPT electron–phonon coupling with its ground state, Boltzmann resistivity and Eliashberg equations (6 atoms, 432 k-points, 16-point q-mesh, 8,192-point fine k- and q-mesh): 27 min on 60 vCPUs (Intel Xeon).", "Together these used 27 vCPU-hours."]}}